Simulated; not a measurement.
{"formula": "Zn2Fe2OTe3", "space_group": "P-4m2", "property": "relaxed structure and formation energy", "method": {"name": "r²SCAN", "program": "dft", "known_error": "On compounds other than oxides and halides in our tests, it missed measured formation enthalpies by 0.06 eV per atom and volumes by 1.6% on average. Its competing phases and elements may have used any of our builds. Put on one zero, their energies agreed within 0.13 meV per atom in nine of ten, but about one magnetic run in fifty ended in another state."}, "notes": ["A learned potential took the relaxation's first steps, and DFT finished it. No distortion of lower symmetry was looked for, except any that an order of spins or orbitals brings, so the crystal may be unstable against one.", "The values with spin–orbit coupling rest on a further run, with no atom moved and the spins started along c. All the others leave it out.", "The hull is built from a list of measured and predicted phases of these elements, in the same method. Most of those were relaxed by a learned potential and then loosely by DFT, which in a few left the potential's cell as it was.", "In our tests the cohesive energies of 22 transition metals missed by 0.4 eV per atom on average, and a compound carries its elements' errors in proportion.", "A label such as Te1 counts that element's sites, in the structure's order.", "Our list of phases has no other structure of this formula, so none was compared.", "Its gap is called direct or indirect in the zone of the magnetic cell, which is twice as large as the crystal's primitive cell and folds its bands.", "r²SCAN can choose the wrong magnetic order, or give one to a crystal that really has none."], "caution": "Some of these results are doubtful; see the notes after them.", "structure": {"cell": {"a": 3.979, "c": 11.568}, "sites": [["Zn", "2g", 0, 0.5, 0.064], ["Fe", "2g", 0, 0.5, 0.6454], ["O", "1a", 0, 0, 0], ["Te", "1d", 0, 0, 0.5], ["Te", "2f", 0.5, 0.5, 0.21]], "relaxed_in": "r²SCAN", "before_relaxation": {"source": "a calculated one, made by putting other elements into a structure from the Materials Project or the Crystallography Open Database and relaxing it with the learned potential PET-OMat", "space_group": "P-4m2", "cell": {"a": 3.926, "c": 11.897}, "sites": [["Zn", "2g", 0, 0.5, 0.0684], ["Fe", "2g", 0, 0.5, 0.6423], ["O", "1a", 0, 0, 0], ["Te", "1d", 0, 0, 0.5], ["Te", "2f", 0.5, 0.5, 0.2185]]}}, "values": {"formation_energy_eV_per_atom": -0.346, "energy_above_hull_meV_per_atom": 330, "cohesive_energy_eV_per_atom": 3.09, "band_gap_eV": 0.3, "gap_is_direct": false, "least_direct_gap_eV": 0.5, "density_g_per_cm3": 5.81, "volume_Å3_per_atom": 22.9, "magnetic_order": "antiferromagnetic", "kind_of_order_is_decided_in_this_method": true, "net_moment_μB_per_formula_unit": 0.0, "formation_energy_with_spin_orbit_eV_per_atom": -0.339, "band_gap_with_spin_orbit_eV": 0.3, "dimensions_of_bonding": 3, "is_polar": false, "nearest_neighbours_Å": {"Zn–O": 2.12, "Fe–Te": 2.6}, "neighbours": {"Zn": "2 O at 2.12 Å (139° apart) and 2 Te at 2.61 Å [ZnO₂Te₂, with angles of 99, 103 and 139°]", "Fe": "4 Te (2 at 2.60 and 2 at 2.61 Å) [FeTe₄ tetrahedron, angles 100 to 115°]", "O": "4 Zn at 2.12 Å", "Te1": "4 Fe at 2.61 Å", "Te2": "2 Fe at 2.60 Å and 2 Zn at 2.61 Å"}, "shortest_distances_of_other_pairs_Å": {"Zn–Zn": 3.18, "Fe–Fe": 3.98}, "lowest_mixture_of_other_formulas": [{"formula": "ZnTe", "space_group": "F-43m", "share_of_atoms": 0.5, "formation_energy_eV_per_atom": -0.568, "structure_is_from": "the Materials Project"}, {"formula": "FeTe", "space_group": "Cmme", "share_of_atoms": 0.25, "formation_energy_eV_per_atom": -0.134, "structure_is_from": "the Materials Project"}, {"formula": "Fe3O4", "space_group": "Fd-3m", "share_of_atoms": 0.219, "formation_energy_eV_per_atom": -1.639, "structure_is_from": "the Materials Project"}, {"formula": "Fe", "share_of_atoms": 0.031}], "energy_above_that_mixture_meV_per_atom": 330}, "notes_on_the_results": {"notes": ["Through its 2 O and 2 Te, Zn shares corners with 8 Zn (Zn–O/Te–Zn 97 to 139°) and 4 Fe. Through its 4 Te, Fe shares corners with 4 Zn and 8 Fe (Fe–Te–Fe 100 to 115°).", "The formation energy is relative to hcp Zn, ferromagnetic bcc Fe, O₂ molecules and trigonal Te.", "Without a U, the gap in r²SCAN of a compound with moments on an open d shell can be several times too narrow."]}, "run_times": {"relaxation_and_ground_state": ["r²SCAN single point, 2 runs (8 atoms): 12 s (243 k-points, light settings) and 18 s (50 k-points, spin-polarised) on 4 vCPUs (AMD EPYC).", "r²SCAN single point, 6 runs (spin-polarised): from 22 s (16 atoms, 100 k-points, light settings) to 46 s (32 atoms, 64 k-points, light settings) on 16 vCPUs (AMD EPYC), summing to 3.1 min.", "r²SCAN relaxation (8 atoms, 256 k-points, spin-polarised, 5 steps): 2.6 min on 16 vCPUs (AMD EPYC).", "r²SCAN single point, 8 runs (spin-polarised): from 57 s (8 atoms, 243 k-points, light settings) to 6.2 min (16 atoms, 98 k-points, light settings) on 4 vCPUs (AMD EPYC), summing to 20 min.", "r²SCAN single point (32 atoms, 64 k-points, spin-polarised, light settings): 5.0 min on 16 vCPUs (AMD EPYC).", "r²SCAN relaxation, 3 runs (16 atoms, spin-polarised): from 34 s (75 k-points, 5 steps) to 87 s (216 k-points, 4 steps) on 16 vCPUs (AMD EPYC), summing to 3.3 min.", "r²SCAN single point with band energies, 7 runs (16 atoms, spin-polarised): from 25 s (48 k-points, bands at 14 k-points) to 76 s (100 k-points, bands at 95 k-points) on 16 vCPUs (AMD EPYC), summing to 4.7 min.", "r²SCAN+SOC single point with band energies (16 atoms, 48 k-points, bands at 14 k-points): 9.9 min on 16 vCPUs (AMD EPYC).", "Together these used 9.0 vCPU-hours."]}}